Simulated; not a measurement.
{"material": "amorphous SiO₂/largely crystalline HfO₂ with an oxide layer of 75% U and 25% Be", "family": "dipole layers between amorphous silica and largely crystalline hafnia", "design": {"dopant": "Be", "codopant": "U", "share": 75}, "added_cations_1e14_per_cm2": {"Be": 1.81, "U": 5.44}, "method": "Learned potentials made this structure. NEP89 quenched the two films, and PET-MAD relaxed them, and then, with every mass set to 25 u, melted the middle of the stack at 5000 K, held it at 3200 K for 4.5 ps, cooled it to 1400 K in 9 ps and then to 100 K, and relaxed it. r²SCAN at 500 eV (PAW, Γ point, dipole correction) then relaxed it for up to 12 steps, towards 0.12 eV/Å. Atoms tagged 0 stayed where the potentials put them, and those tagged 2 moved as one body. The undoped stacks' and crystalline oxides' values were calculated beforehand in the DFT code, with the same PAW files. A threshold shift is the vacuum step of a blank, which is the same stack with a layer of HfO₂, less this stack's.", "check_against_measurements": "This method missed its check: for six elements, differences between mean shifts were 0.32 V off, where 0.25 was allowed and predicting no change gives 0.44. That supports a large change's direction, and not its size. The other quantities are unchecked. No measured shift was compared for Be. No measured shift was compared for U.", "limits": "There is no silicon channel, gate metal or fixed charge, and the layer was put at the interface by hand. The potentials have no explicit long-range electrostatics. PET-MAD's energies favour large dipoles more than r²SCAN's do, so it probably exaggerates differences between layers. The slab's free faces can set its gap. The melt's height is fixed by an assumed volume for each oxide, which the added thickness mostly repeats.", "note": "This is one small glass. Its step scatters from glass to glass by 0.6 to 1.2 V, depending on the layer, so only the mean of many is a prediction. A state's shares are as the DFT code divides it among the atoms, and another division would give other shares.", "zero_of_the_shifts": "The blank only adds HfO₂ to HfO₂, which should shift nothing, yet its vacuum step lies 0.26 ± 0.05 V from that of the stack with no layer, for an unknown cause. So the zero of these shifts is unsure by about that much, and those from the blank were mostly more negative than the measured ones. This layer's mean shift is negative from the blank and positive from the stack with no layer, so the calculation doesn't show which way it moves a threshold.", "threshold_shift_of_all_cells_V": {"mean": -0.044, "standard_error": 0.062, "cells": 123, "mean_from_the_stack_with_no_layer": 0.228}, "r2SCAN": {"vacuum_step_hafnia_less_silica_eV": -1.172, "slab_gap_eV": 1.801, "highest_filled_state_shares": {"Si": 0.0, "O": 0.95, "Hf": 0.05, "U": 0.0, "Be": 0.0}, "lowest_empty_state_shares": {"Si": 0.0, "O": 0.12, "Hf": 0.0, "U": 0.88, "Be": 0.0}, "threshold_shift_V": -0.221, "largest_force_left_eV_per_angstrom": 0.084, "dopants": {"Be": {"effective_coordination_number": 3.48, "oxygen_bond_angstrom": 1.596, "share_of_its_oxygens_on_Si": 0.17, "share_of_its_oxygens_on_Hf": 0.5}, "U": {"effective_coordination_number": 4.45, "oxygen_bond_angstrom": 2.02, "share_of_its_oxygens_on_Si": 0.0, "share_of_its_oxygens_on_Hf": 0.78}}, "Si_O_Si_bridges": 47, "oxygens_on_one_Si": 2, "O_O_bonds": 0}, "structure_from_the_learned_potentials": {"cell_angstrom": [10.5, 10.5, 30.0], "elements": "Si O O O O O O O O O Si Si O Si O O O O O Si O O Si Si Si O O Si O O O O O Si Si Si Si O O O Si O Si O O Si O Si O O O O O O O Si Si O O Si O Si Si O O Si O O O O O Si Hf Hf O Hf Hf O O O Hf O Hf O O O O O O O O O O O Hf Hf O O O O O O O O O O O Hf O O O Hf O Hf Hf O Hf O O Hf O Hf Hf O O Hf O O Hf O O Hf Hf O Hf O O O Hf O Hf O O Hf O U O U O O O Be O U O U O O O U O O O O O O O U O Be O O", "tags": "0100100000001111101000011001101000111101010101101010101100100110000111101112121222122222222111221122211212211212121112121222111221112121111212211111111111111111111111111111", "positions_angstrom": [[1.001, 0.464, 6.38], [0.838, 9.271, 10.09], [0.733, 9.462, 5.753], [10.414, 1.648, 6.038], [4.002, 0.557, 12.272], [9.079, 9.995, 8.717], [3.467, 5.588, 7.592], [7.79, 6.24, 5.392], [2.524, 7.428, 5.767], [0.857, 7.606, 7.705], [3.625, 1.691, 6.843], [9.263, 5.832, 5.974], [1.617, 5.037, 11.805], [4.223, 9.548, 11.668], [5.938, 2.188, 12.517], [7.693, 3.985, 12.418], [7.21, 6.558, 11.776], [1.061, 4.887, 7.941], [0.901, 10.461, 12.403], [0.24, 6.236, 8.334], [2.949, 3.075, 7.33], [9.174, 3.035, 8.071], [0.988, 7.881, 6.102], [8.097, 5.229, 11.486], [2.435, 3.771, 11.195], [4.939, 6.402, 5.443], [7.831, 2.153, 6.014], [0.577, 1.489, 11.682], [0.282, 6.385, 9.913], [4.55, 7.909, 7.524], [4.844, 1.893, 10.152], [6.599, 3.22, 8.071], [0.977, 0.293, 7.985], [2.572, 4.368, 8.204], [7.505, 2.405, 12.075], [0.039, 10.422, 9.259], [0.456, 6.151, 11.501], [7.476, 8.961, 10.555], [10.41, 6.859, 5.382], [5.44, 8.582, 12.157], [3.802, 6.824, 6.559], [7.745, 2.36, 10.411], [9.294, 2.764, 6.448], [8.047, 4.805, 9.88], [5.089, 1.95, 6.176], [6.448, 7.813, 11.12], [2.942, 4.248, 9.744], [7.906, 3.385, 9.048], [1.785, 2.298, 10.938], [3.947, 0.714, 8.077], [2.624, 2.577, 16.923], [9.305, 6.053, 7.599], [10.22, 1.064, 10.37], [6.349, 5.993, 7.554], [2.846, 8.763, 11.856], [4.573, 1.998, 11.733], [7.565, 9.588, 9.047], [6.233, 4.165, 5.617], [0.64, 7.631, 12.159], [6.339, 5.727, 5.947], [6.504, 0.295, 8.822], [4.978, 0.552, 9.261], [1.279, 9.02, 11.622], [2.498, 0.951, 5.932], [7.126, 8.416, 8.028], [6.422, 2.822, 6.484], [9.533, 4.225, 5.722], [9.578, 5.558, 12.017], [5.647, 7.193, 9.843], [3.714, 3.326, 12.094], [4.492, 9.767, 10.09], [5.906, 7.376, 8.259], [0.044, 5.719, 19.125], [8.733, 3.305, 20.533], [3.978, 6.86, 20.519], [8.807, 7.098, 24.189], [5.369, 5.28, 20.155], [1.804, 8.353, 22.605], [7.04, 7.144, 16.763], [1.807, 0.378, 22.8], [3.556, 9.765, 23.089], [5.306, 8.353, 22.607], [8.169, 0.837, 15.126], [0.059, 5.949, 24.613], [3.556, 3.142, 24.56], [8.806, 5.626, 22.803], [0.056, 8.388, 24.562], [5.305, 3.102, 22.604], [7.052, 3.141, 24.559], [7.056, 8.391, 24.565], [3.558, 0.702, 24.613], [4.345, 7.986, 16.195], [3.6, 4.333, 20.917], [8.607, 1.493, 17.199], [3.556, 4.514, 23.089], [0.056, 9.763, 23.091], [8.459, 4.187, 16.039], [0.043, 4.43, 20.933], [0.057, 3.14, 24.558], [7.055, 0.701, 24.618], [1.807, 3.103, 22.604], [10.157, 1.556, 15.078], [1.76, 7.205, 18.704], [3.557, 5.951, 24.616], [1.592, 4.309, 18.727], [8.805, 8.353, 22.607], [5.308, 0.377, 22.799], [1.722, 4.336, 16.595], [2.987, 9.587, 17.454], [5.305, 5.628, 22.8], [5.544, 9.197, 18.632], [7.056, 9.764, 23.093], [3.445, 9.358, 20.88], [1.808, 7.098, 24.187], [2.805, 0.988, 18.071], [8.084, 1.525, 19.917], [5.404, 8.512, 20.445], [8.805, 0.377, 22.804], [2.819, 1.664, 19.874], [5.307, 1.848, 24.187], [0.11, 2.523, 12.774], [8.806, 1.849, 24.189], [5.306, 7.098, 24.189], [7.055, 5.952, 24.613], [7.067, 4.379, 21.011], [2.218, 7.778, 20.59], [8.623, 9.384, 18.546], [0.057, 0.701, 24.614], [1.807, 1.85, 24.187], [4.888, 0.342, 14.91], [0.166, 7.112, 20.696], [1.915, 3.277, 20.445], [7.055, 4.514, 23.089], [0.142, 5.596, 17.053], [0.057, 4.514, 23.088], [5.403, 6.069, 14.442], [10.169, 9.751, 20.678], [1.844, 8.656, 14.919], [5.305, 9.678, 16.792], [1.809, 5.628, 22.797], [8.811, 8.215, 20.4], [3.552, 8.392, 24.559], [8.805, 3.103, 22.605], [2.252, 7.85, 16.825], [0.773, 0.54, 17.76], [8.809, 7.921, 16.705], [2.338, 0.938, 14.909], [0.822, 10.324, 15.033], [6.705, 2.104, 15.49], [2.821, 5.931, 16.289], [5.023, 5.801, 18.159], [0.056, 2.863, 14.251], [0.208, 8.514, 16.862], [7.392, 3.375, 17.349], [7.192, 9.774, 16.026], [5.117, 5.996, 16.206], [8.186, 1.354, 13.102], [9.209, 6.633, 15.282], [9.487, 9.603, 14.865], [9.636, 0.618, 18.988], [6.591, 6.888, 20.311], [5.482, 3.943, 16.391], [6.234, 3.411, 18.82], [8.988, 6.958, 18.755], [0.391, 4.126, 15.066], [4.714, 1.095, 17.283], [0.073, 2.106, 20.01], [4.458, 2.131, 15.258], [7.156, 9.4, 21.007], [9.792, 5.184, 15.719], [3.516, 3.651, 14.828], [8.962, 4.223, 18.777]]}, "structure_after_r2SCAN": {"cell_angstrom": [10.5, 10.5, 30.0], "elements": "Si O O O O O O O O O Si Si O Si O O O O O Si O O Si Si Si O O Si O O O O O Si Si Si Si O O O Si O Si O O Si O Si O O O O O O O Si Si O O Si O Si Si O O Si O O O O O Si Hf Hf O Hf Hf O O O Hf O Hf O O O O O O O O O O O Hf Hf O O O O O O O O O O O Hf O O O Hf O Hf Hf O Hf O O Hf O Hf Hf O O Hf O O Hf O O Hf Hf O Hf O O O Hf O Hf O O Hf O U O U O O O Be O U O U O O O U O O O O O O O U O Be O O", "tags": "0100100000001111101000011001101000111101010101101010101100100110000111101112121222122222222111221122211212211212121112121222111221112121111212211111111111111111111111111111", "positions_angstrom": [[1.001, 0.464, 6.38], [0.821, 9.272, 10.092], [0.733, 9.462, 5.753], [10.414, 1.648, 6.038], [4.042, 0.514, 12.259], [9.079, 9.995, 8.717], [3.467, 5.588, 7.592], [7.79, 6.24, 5.392], [2.524, 7.428, 5.767], [0.857, 7.606, 7.705], [3.625, 1.691, 6.843], [9.263, 5.832, 5.974], [1.654, 5.041, 11.779], [4.238, 9.515, 11.644], [5.95, 2.206, 12.513], [7.698, 3.983, 12.394], [7.262, 6.568, 11.767], [1.061, 4.887, 7.941], [0.945, 10.506, 12.378], [0.24, 6.236, 8.334], [2.949, 3.075, 7.33], [9.174, 3.035, 8.071], [0.988, 7.881, 6.102], [8.13, 5.232, 11.476], [2.466, 3.762, 11.178], [4.939, 6.402, 5.443], [7.831, 2.153, 6.014], [0.61, 1.52, 11.612], [0.28, 6.395, 9.913], [4.55, 7.909, 7.524], [4.85, 1.878, 10.162], [6.599, 3.22, 8.071], [0.977, 0.293, 7.985], [2.572, 4.368, 8.204], [7.5, 2.42, 12.006], [0.036, 10.419, 9.249], [0.481, 6.151, 11.496], [7.477, 8.967, 10.556], [10.41, 6.859, 5.382], [5.445, 8.552, 12.152], [3.802, 6.824, 6.559], [7.727, 2.353, 10.367], [9.294, 2.764, 6.448], [8.073, 4.801, 9.877], [5.089, 1.95, 6.176], [6.467, 7.802, 11.114], [2.986, 4.252, 9.738], [7.906, 3.385, 9.048], [1.842, 2.28, 10.862], [3.947, 0.714, 8.077], [2.841, 2.714, 16.799], [9.305, 6.053, 7.599], [10.227, 1.086, 10.333], [6.349, 5.993, 7.554], [2.848, 8.748, 11.802], [4.578, 1.964, 11.738], [7.565, 9.588, 9.047], [6.233, 4.165, 5.617], [0.649, 7.636, 12.16], [6.339, 5.727, 5.947], [6.504, 0.295, 8.822], [4.978, 0.543, 9.258], [1.283, 9.027, 11.616], [2.498, 0.951, 5.932], [7.126, 8.416, 8.028], [6.422, 2.822, 6.484], [9.533, 4.225, 5.722], [9.614, 5.533, 12.016], [5.666, 7.176, 9.843], [3.707, 3.285, 12.122], [4.511, 9.74, 10.07], [5.906, 7.376, 8.259], [0.341, 5.963, 18.895], [9.02, 3.58, 20.327], [4.288, 7.138, 20.342], [9.094, 7.378, 23.976], [5.691, 5.55, 19.964], [2.091, 8.632, 22.392], [7.334, 7.247, 16.52], [2.094, 0.657, 22.586], [3.843, 10.044, 22.876], [5.593, 8.632, 22.394], [8.343, 0.884, 14.911], [0.346, 6.228, 24.4], [3.843, 3.421, 24.347], [9.094, 5.905, 22.59], [0.343, 8.668, 24.348], [5.592, 3.382, 22.39], [7.339, 3.42, 24.346], [7.343, 8.67, 24.351], [3.845, 0.981, 24.4], [4.612, 8.162, 15.982], [3.878, 4.605, 20.683], [8.908, 1.577, 17.001], [3.844, 4.793, 22.875], [0.343, 10.043, 22.878], [8.587, 4.453, 15.99], [0.34, 4.679, 20.695], [0.344, 3.42, 24.345], [7.342, 0.981, 24.405], [2.094, 3.383, 22.39], [10.292, 1.686, 14.904], [2.049, 7.401, 18.527], [3.844, 6.23, 24.403], [1.839, 4.503, 18.487], [9.092, 8.632, 22.394], [5.595, 0.657, 22.586], [1.969, 4.5, 16.357], [3.275, 9.778, 17.292], [5.592, 5.907, 22.587], [5.855, 9.418, 18.413], [7.343, 10.043, 22.88], [3.709, 9.622, 20.616], [2.095, 7.377, 23.974], [3.063, 1.153, 17.99], [8.244, 1.959, 19.47], [5.69, 8.798, 20.241], [9.092, 0.656, 22.591], [3.055, 1.891, 19.761], [5.594, 2.128, 23.974], [0.143, 2.629, 12.631], [9.093, 2.128, 23.975], [5.593, 7.378, 23.976], [7.342, 6.231, 24.4], [7.395, 4.688, 20.816], [2.517, 8.017, 20.401], [8.904, 9.584, 18.372], [0.344, 0.98, 24.401], [2.094, 2.13, 23.974], [4.985, 0.604, 14.835], [0.4, 7.363, 20.466], [2.216, 3.552, 20.244], [7.342, 4.794, 22.875], [0.398, 5.829, 16.825], [0.344, 4.794, 22.875], [5.616, 6.117, 14.293], [10.415, 10.0, 20.488], [2.154, 8.936, 14.753], [5.494, 9.888, 16.592], [2.096, 5.908, 22.584], [9.006, 8.379, 20.2], [3.839, 8.671, 24.346], [9.092, 3.382, 22.392], [2.526, 8.036, 16.634], [1.046, 0.747, 17.603], [9.084, 8.039, 16.468], [2.461, 1.237, 14.69], [1.043, 10.526, 14.953], [6.991, 2.222, 15.41], [3.072, 6.132, 16.155], [5.226, 6.112, 17.985], [0.177, 2.994, 14.097], [0.498, 8.697, 16.674], [7.659, 3.342, 17.27], [7.38, 9.862, 15.83], [5.373, 6.157, 16.056], [8.243, 1.323, 12.926], [9.456, 6.774, 15.044], [9.727, 9.711, 14.74], [9.88, 0.786, 18.851], [6.944, 7.199, 20.11], [5.683, 4.024, 16.274], [6.451, 3.928, 18.661], [9.24, 7.159, 18.513], [0.54, 4.234, 14.921], [4.991, 1.354, 17.211], [0.273, 2.277, 19.859], [4.617, 2.421, 15.244], [7.444, 9.7, 20.783], [9.961, 5.301, 15.577], [3.599, 3.952, 14.805], [9.204, 4.426, 18.539]]}, "run_times": ["melt and quench of 2 cells with the learned potential PET-MAD, 64 runs (172 atoms): 2,895 to 4,950 s each on 4 vCPUs (AMD EPYC, Intel Xeon).", "r²SCAN relaxation, 128 runs (172 atoms): 465 to 4,455 s each on 16 vCPUs (AMD EPYC, Intel Xeon).", "HSE06 single point, 4 runs (172 atoms): 569 to 924 s each on 16 vCPUs (AMD EPYC)."]}